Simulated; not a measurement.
{"formula": "Ga7AlAs8", "space_group": "F-43m", "property": "vacancy", "of": {"defect": "Al vacancy", "charge": 0}, "method": {"name": "r²SCAN supercell, relaxed in a fixed cell", "program": "dft", "known_error": "In 25 pure metals the vacancy's energy was 0.3 eV from the measured one on average and up to 1.1 eV off, and five vacancies other than O's in compounds with a gap were 0.2 to 1.1 eV too low; no alloy or metallic compound was checked, and of magnetic compounds only two oxides, whose O vacancies were 0.3 and 0.9 eV too high."}, "notes": ["It is in a supercell of 64 atoms that repeats every 11.3 Å.", "In the compound the chemical potential of Al is at most its element's, and wherever it is lower, the vacancy costs less by as much.", "This functional tends to spread holes that may really be localised, with a distortion and a deep level, and no starting structure was made to localise a single one.", "Only the neutral defect was calculated, though in a crystal with a gap a charged one may cost less."], "caution": "Some of these results are doubtful; see the notes after them.", "structure": {"cell": {"a": 11.337}, "sites": [["Ga", "4a", 0, 0, 0], ["Ga", "24g", 0.0002, 0.25, 0.25], ["Al", "4b", 0.5, 0.5, 0.5], ["As", "16e", 0.3751, 0.3751, 0.3751], ["As", "16e", 0.875, 0.875, 0.875]], "relaxed_in": "r²SCAN", "starting_structure": "an ordered model of a disordered alloy, made by putting other elements into a structure from the Materials Project or the Crystallography Open Database and relaxing it with the learned potential PET-OMat"}, "values": {"formation_energy_with_its_atom_put_in_its_element_eV": 4.16, "the_same_with_no_atom_moved_eV": 4.47, "element_as": "fcc Al (space group Fm-3m)", "change_of_net_moment_muB": null}, "ground_state": {"method": "r²SCAN", "program": "dft", "energy_above_hull_meV_per_atom": 1, "magnetic_order": "none"}, "notes_on_the_results": {"notes": ["The energy with no atom moved is rough, since it adds the gain by relaxing as found on the relaxation's coarser k-points.", "Relaxing moves the nearest atoms: 4 As by 0.22 Å inwards.", "It has no moment in this cell, where both spins share an odd number of electrons equally, though a lone vacancy would have at least one unpaired. The crystal's gap in r²SCAN is 1.08 eV, and the vacancy leaves 3.0 holes in the valence band or near it. Electrons or holes crowd the band of so small a cell, and an estimate of that, 0.05 eV, has been taken off the energy.", "The final run's finer k-points raised the vacancy's energy by 0.32 eV, which is included. A learned potential (PET-OMat) gave DFT its first guess, and found no other low minimum by pushing the atoms around this vacancy. A further starting structure for DFT had a new bond between two of the vacancy's anions. That gave no clearly lower form.", "The remaining notes are on the crystal's structure and ground state.", "At its size, the gap in r²SCAN is typically 20 to 40% too narrow, by our tests, and can be under half the real one."]}, "run_times": {"this_property": ["The learned potential PET-OMat, relaxations of a supercell with a vacancy (63 atoms, 1 defect position): 21 s on 16 vCPUs (AMD EPYC).", "r²SCAN relaxation in a fixed cell, 5 runs (4 k-points): from 18 s (64 atoms, 4 steps) to 51 s (63 atoms, spin-polarised, 4 steps) on 16 vCPUs (AMD EPYC), summing to 2.6 min.", "r²SCAN single point, 5 runs: from 7 s (16 atoms, 16 k-points) to 73 s (63 atoms, 4 k-points, spin-polarised) on 4 vCPUs (AMD EPYC), summing to 3.9 min.", "r²SCAN single point, 4 runs (63 atoms, spin-polarised): from 29 s (4 k-points) to 2.3 min (3×3×3 k-mesh) on 16 vCPUs (AMD EPYC), summing to 5.0 min.", "Together these used 2.4 vCPU-hours.", "Its runs, timed or not, include those on the perfect crystal, but not any shared ones behind its element's energy."]}}